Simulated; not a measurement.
{"material": "amorphous LaScO₃", "nominal_atomic_percent": {"La": 20.0, "O": 60.0, "Sc": 20.0}, "how_its_cells_were_made": "The learned potential PET-MAD-S 1.6 cooled 6 melts of about 100 atoms (starting temperature 3600 to 4000 K) at 80 to 88 K/ps, with its pressure corrected to DFT's, to 45% of their starting temperature, and then to 300 K in a few ps. VASP, in r²SCAN+rVV10 without spin, then relaxed each glass's atoms and volume at 0 K. Springs kept the hot anions from pairing. So fast a quench leaves more disorder than a real glass has, and the composition may really crystallise or unmix.", "cell": "Number 5 of 6. One cell's values scatter about the glass's.", "atoms_in_the_cell": {"La": 20, "O": 60, "Sc": 20}, "structure": {"method": "A learned potential's quench, last relaxed in r²SCAN+rVV10 by our DFT code.", "cubic_cell_side_angstrom": 11.295, "positions_angstrom": {"La": [[2.36, 4.74, 2.87], [5.35, 9.99, 6.86], [6.13, 3.64, 3.58], [0.16, 6.92, 5.1], [8.19, 6.71, 3.2], [10.39, 3.48, 2.49], [3.6, 0.81, 4.5], [3.85, 5.33, 6.37], [8.99, 4.76, 6.16], [9.07, 9.41, 6.39], [1.39, 9.98, 7.14], [10.73, 9.93, 2.57], [3.67, 7.85, 9.23], [0.3, 1.41, 5.2], [2.87, 8.62, 3.81], [10.85, 1.33, 10.95], [6.86, 0.95, 9.99], [5.27, 6.57, 0.86], [10.12, 6.69, 0.11], [2.89, 1.27, 9.21]], "O": [[0.84, 2.71, 9.52], [3.23, 3.19, 10.67], [7.18, 8.65, 7.75], [11.03, 9.99, 0.17], [8.0, 2.77, 8.9], [7.66, 2.54, 6.19], [2.37, 6.12, 4.76], [1.14, 7.89, 10.28], [4.7, 0.84, 10.83], [6.58, 8.18, 2.2], [6.75, 5.24, 2.03], [0.42, 11.02, 9.14], [5.89, 3.79, 10.68], [5.98, 0.55, 5.15], [3.13, 5.96, 10.81], [9.21, 8.25, 1.75], [10.75, 0.97, 2.12], [1.6, 11.14, 3.52], [9.02, 2.57, 0.58], [3.05, 10.09, 8.9], [11.22, 9.28, 5.21], [8.24, 10.89, 3.3], [5.29, 3.87, 7.93], [9.48, 0.47, 5.88], [2.56, 4.6, 8.19], [3.39, 9.99, 5.73], [3.71, 1.28, 2.11], [4.33, 4.08, 2.12], [6.72, 5.51, 4.98], [3.19, 9.11, 0.37], [8.78, 8.37, 10.32], [4.84, 7.39, 6.82], [1.0, 8.15, 2.51], [3.47, 6.9, 2.23], [1.93, 7.65, 7.5], [1.45, 2.67, 3.69], [6.56, 2.34, 1.46], [8.94, 7.24, 5.49], [10.54, 8.7, 8.11], [7.97, 5.64, 10.48], [2.0, 1.04, 6.57], [6.12, 8.46, 10.71], [0.91, 5.63, 1.15], [10.57, 2.9, 6.93], [4.41, 10.13, 3.07], [0.09, 5.31, 9.68], [5.45, 6.19, 9.43], [4.5, 3.12, 5.29], [8.59, 11.08, 0.0], [8.74, 11.27, 8.54], [8.38, 2.41, 3.43], [6.38, 10.8, 1.35], [7.65, 5.93, 7.72], [11.07, 5.7, 7.05], [1.94, 0.45, 0.15], [6.73, 8.94, 5.1], [5.34, 0.84, 8.02], [0.9, 2.98, 1.0], [10.23, 5.12, 4.22], [9.25, 5.19, 1.55]], "Sc": [[7.94, 1.01, 4.75], [4.65, 2.6, 0.74], [0.56, 4.06, 8.09], [1.54, 9.95, 10.61], [7.61, 9.21, 0.62], [6.77, 7.15, 6.25], [4.31, 10.79, 1.06], [8.08, 1.01, 1.71], [2.02, 7.35, 0.87], [5.72, 2.32, 6.74], [1.48, 4.32, 10.89], [7.7, 4.12, 0.59], [6.97, 4.53, 9.02], [7.25, 7.41, 9.36], [9.87, 9.96, 9.7], [1.64, 1.29, 2.02], [6.38, 9.86, 3.31], [0.37, 7.08, 8.53], [9.05, 1.69, 7.54], [4.18, 4.57, 9.59]]}}, "density": {"method": "The volume that VASP's r²SCAN+rVV10 gave after the learned potential's quench.", "known_error": "It was 4% from the measured density (root mean square) in 45 oxide glasses and dense films.", "g_per_cm3": 5.34}, "thermal_conductivity": {"method": "Calculated by the harmonic theory of Allen and Feldman, in r²SCAN+rVV10 without spin, by our plane-wave PAW DFT code. That relaxed the cell's atoms again at its volume, to 0.003 eV/Å, and found its force constants by perturbation theory, at 500 eV and Γ. They were interpolated to 4×4×4 wavevectors, with the long-ranged forces of the Born charges. A mode's diffusivity sums its couplings to the others by the heat flux, and we gave that sum's delta function a Gaussian's standard deviation of 1 meV, which is four spacings of the lower half of the modes. The modes have Bose–Einstein statistics, and the structure is frozen at every temperature. Anharmonicity, the long free paths of sound waves, any electrons' heat and a film's interfaces are left out.", "known_error": "It usually reads low, and it failed its check on films. For about 55 bulk oxide glasses at room temperature, it gave a median 0.8 of the measured value, and 0.65 to 1.1 for eight in ten. About a quarter of those were measured as diffusivities, which we multiplied by our own heat capacities. For 19 oxide and nitride films the median was 0.8 too, but that range was 0.5 to 1.6, and it predicted the changes between one laboratory's films no better than assuming none. In–Zn and In–Ga–Zn oxides read 0.45 to 0.75, and no oxide of Hf or Zr could be checked. Other temperatures are nearly unchecked, and the cold values can be much lower still, as Si₃N₄'s was at 100 K.", "at_300_k_w_per_m_k": 0.862, "along_x_y_and_z_at_300_k_w_per_m_k": [0.828, 0.9, 0.856], "by_temperature_w_per_m_k": {"100 K": 0.423, "150 K": 0.602, "200 K": 0.725, "250 K": 0.807, "300 K": 0.862, "400 K": 0.926, "500 K": 0.961, "600 K": 0.981}}, "dielectric_response": {"method": "Perturbation theory in r²SCAN+rVV10 by our DFT code, on a shifted 2×2×2 mesh, with the ions' part from the harmonic modes at Γ. One soft mode can dominate that part in a cell.", "known_error": "These weren't themselves checked against measurements. In 356 oxide cells both constants were a median 2% above those of a method in VASP, whose static constant erred by about 25% against measured oxides. That one was 1.6 to 1.8 times too high for five of nine films with much La or Zr, and only 0.4 to 0.6 of the four highest measured constants, those of Nb₂O₅, SrTa₂O₆, LaLuO₃ and a bismuth borate.", "electronic_dielectric_constant": 4.37, "static_dielectric_constant": 24.7, "mean_born_charges_e": {"La": 4.14, "O": -2.59, "Sc": 3.62}}, "run_times": ["r²SCAN+rVV10 relaxation, perturbation theory with a field and Allen–Feldman sums in our DFT code (100 atoms): 766 s on 16 vCPUs (AMD EPYC)."]}